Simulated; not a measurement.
{"formula": "Ca3Se2S", "space_group": "Immm", "property": "band gap under pressure", "method": {"name": "r²SCAN+rVV10, from cells of slightly less and more volume with the shape and atoms relaxed, at 0 K", "program": "dft", "known_error": "In our tests of r²SCAN on nine mostly stiff crystals without moments, the gap's dE/d ln V was on average 1.0 eV from the measured one and its dE/dP 7 meV per GPa, though a soft crystal's error per GPa can be many times that."}, "notes": ["The remaining notes are on the crystal's structure and ground state.", "The gap in r²SCAN+rVV10 is typically 20 to 30% too narrow, by our tests."], "structure": {"cell": {"a": 4.118, "b": 5.836, "c": 12.373}, "sites": [["Ca", "2a", 0, 0, 0], ["Ca", "4i", 0, 0, 0.3394], ["Se", "4j", 0.5, 0, 0.1677], ["S", "2d", 0.5, 0, 0.5]], "relaxed_in": "r²SCAN+rVV10", "starting_structure": "a calculated one from the Alexandria database"}, "values": {"gap_slope_with_pressure_meV_per_GPa": -43.3, "gap_slope_with_log_volume_eV": 2.45, "least_direct_gap_slope_with_log_volume_eV": 1.12, "hydrostatic_bulk_modulus_GPa": 56.7}, "ground_state": {"method": "r²SCAN+rVV10", "program": "dft", "energy_above_hull_meV_per_atom": 8, "band_gap_eV": 2.48, "magnetic_order": "none"}, "notes_on_the_results": {"notes": ["With 2% less and more volume (steps of 0.02 in ln V), and the shape and atoms relaxed, the pressure changes by +1.18 and −1.09 GPa, which is a bulk modulus of 56.7 GPa. Each 1% of volume changes a by 0.33%, b by 0.34% and c by 0.33%.", "The r²SCAN+rVV10 gap changes by −51 meV when squeezed and by +47 meV when stretched, so dE/d ln V is 2.45 eV and dE/dP is −43.3 meV per GPa.", "The least direct gap changes by −24 meV when squeezed and by +21 meV when stretched, so its dE/d ln V is 1.12 eV and its dE/dP is −19.8 meV per GPa."]}, "run_times": {"this_property": ["r²SCAN+rVV10 relaxation in a fixed cell, 6 runs (6 atoms, 243 k-points): from 6 s to 9 s (both of those: 1 step) on 16 vCPUs (AMD EPYC), summing to 45 s.", "r²SCAN+rVV10 single point with band energies, 3 runs (6 atoms, 64 k-points, bands at 60 k-points): 10 to 11 s each on 4 vCPUs (AMD EPYC), summing to 32 s.", "Together these used 14 vCPU-minutes."]}}